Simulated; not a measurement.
{"formula": "Ni2Pt", "space_group": "Pnma", "property": "relaxed structure and formation energy", "method": {"name": "r²SCAN", "program": "dft", "known_error": "On magnetic metals in our tests, it missed measured formation enthalpies by 0.08 eV per atom and volumes by 2% on average. Its competing phases and elements may have used any of our builds. Put on one zero, their energies agreed within 0.13 meV per atom in nine of ten, but about one magnetic run in fifty ended in another state."}, "notes": ["A learned potential took the relaxation's first steps, and DFT finished it. No distortion of lower symmetry was looked for, except any that an order of spins or orbitals brings, so the crystal may be unstable against one.", "The values with spin–orbit coupling rest on a further run, with no atom moved and the spins started along c. All the others leave it out.", "The hull is built from a list of measured and predicted phases of these elements, in the same method. Most of those were relaxed by a learned potential and then loosely by DFT, which in a few left the potential's cell as it was.", "In our tests the cohesive energies of 22 transition metals missed by 0.4 eV per atom on average, and a compound carries its elements' errors in proportion.", "The states at the Fermi level are averaged over about 0.1 eV.", "A label such as Ni1 counts that element's sites, in the structure's order.", "The formation energy is relative to ferromagnetic fcc Ni and fcc Pt.", "r²SCAN can give a metal moments that are too large, or that the real one lacks, and can choose the wrong order."], "values": {"formation_energy_eV_per_atom": -0.08, "energy_above_hull_meV_per_atom": 23, "cohesive_energy_eV_per_atom": 5.08, "band_gap_eV": 0.0, "states_at_fermi_level_per_eV_per_atom": 0.69, "unenhanced_sommerfeld_coefficient_mJ_per_K2_per_mol_of_atoms": 1.62, "density_g_per_cm3": 13.84, "volume_Å3_per_atom": 12.5, "magnetic_order": "ferromagnetic", "kind_of_order_is_decided_in_this_method": true, "net_moment_μB_per_formula_unit": 1.95, "formation_energy_with_spin_orbit_eV_per_atom": -0.076, "band_gap_with_spin_orbit_eV": 0.0, "states_at_fermi_level_with_spin_orbit_per_eV_per_atom": 0.71, "dimensions_of_bonding": 3, "is_polar": false, "nearest_neighbours_Å": {"Ni–Pt": 2.54, "Ni–Ni": 2.55}, "neighbours": {"Ni1": "4 Pt (2 at 2.54 and 2 at 2.58 Å) and 8 Ni at 2.55 to 2.66 Å [cuboctahedron]", "Ni2": "8 Ni at 2.55 to 2.71 Å and 4 Pt (1 at 2.55, 2 at 2.62 and 1 at 2.63 Å) [cuboctahedron]", "Pt": "8 Ni at 2.54 to 2.63 Å and 4 Pt (2 at 2.66 and 2 at 2.75 Å) [cuboctahedron]"}, "lowest_mixture_of_other_formulas": [{"formula": "Ni3Pt", "space_group": "Pm-3m", "share_of_atoms": 0.667, "formation_energy_eV_per_atom": -0.09, "structure_is_from": "the Materials Project"}, {"formula": "NiPt", "space_group": "P4/mmm", "share_of_atoms": 0.333, "formation_energy_eV_per_atom": -0.132, "structure_is_from": "the Materials Project"}], "energy_above_that_mixture_meV_per_atom": 23}, "structure": {"cell": {"a": 5.182, "b": 2.656, "c": 10.896}, "sites": [["Ni", "4c", 0.1163, 0.25, 0.2506], ["Ni", "4c", 0.1318, 0.25, 0.5881], ["Pt", "4c", 0.1395, 0.25, 0.9114]], "relaxed_in": "r²SCAN", "before_relaxation": {"source": "a calculated one from the Alexandria database", "space_group": "Pnma", "cell": {"a": 5.232, "b": 2.67, "c": 10.947}, "sites": [["Ni", "4c", 0.1163, 0.25, 0.2493], ["Ni", "4c", 0.128, 0.25, 0.5882], ["Pt", "4c", 0.1385, 0.25, 0.9122]]}}, "notes_on_the_results": {"notes": ["Another structure of this formula, one from Alexandria in space group Cmcm, lies 17 meV per atom below the crystal. That structure has a formation energy of −0.097 eV per atom and 12.3 Å³ per atom, and is listed with 6 atoms in its primitive cell. On its own mesh of k-points, that structure's gap is zero in r²SCAN."]}, "run_times": {"relaxation_and_ground_state": ["The learned potential PET-OMat, first guess at the structure, which DFT may not use (12 atoms): 7 s on 4 vCPUs (Intel Xeon).", "r²SCAN single point, 8 runs (12 atoms): from 16 s (252 k-points, light settings) to 82 s (252 k-points, spin-polarised, light settings) on 4 vCPUs (Intel Xeon), summing to 6.7 min.", "r²SCAN single point, 15 runs (spin-polarised): from 13 s (24 atoms, 120 k-points, light settings) to 83 s (48 atoms, 72 k-points, light settings) on 16 vCPUs, summing to 11 min.", "r²SCAN relaxation, 7 runs (spin-polarised): from 31 s (12 atoms, 252 k-points, 5 steps) to 74 s (24 atoms, 128 k-points, 5 steps) on 16 vCPUs, summing to 5.8 min.", "r²SCAN single point (12 atoms, 252 k-points, spin-polarised, light settings): 2.6 min on 4 vCPUs (Intel Xeon).", "r²SCAN single point with band energies (12 atoms, 588 k-points, bands at 282 k-points, spin-polarised): 65 s on 16 vCPUs (Intel Xeon).", "r²SCAN single point with density of states (12 atoms, 162 k-points, 1,296-point k-mesh for the density of states, spin-polarised): 35 s on 16 vCPUs (Intel Xeon).", "r²SCAN+SOC single point with density of states (12 atoms, 162 k-points, 1,296-point k-mesh for the density of states): 2.1 min on 16 vCPUs (Intel Xeon).", "Together these used 6.2 vCPU-hours."]}}